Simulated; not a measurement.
{"material": "amorphous Ge₄₄Se₅₆", "family": "selector and phase-change alloys", "design": {"base": "Se", "second": "Ge", "second_percent": 44, "third": null, "third_percent": 0, "fourth": null, "fourth_percent": 0}, "nominal_atomic_percent": {"Ge": 44.0, "Se": 56.0}, "method": "A learned potential (a NEP) cooled 6 melts of about 100 atoms (starting temperature 1200 K) at 0.7 K/ps, under 0.3 GPa, and another, PET-MAD, annealed them. r²SCAN+rVV10 then relaxed each glass's atoms and volume at 0 K. The melts were cooled under a load, which was chosen to bring six trial glasses near their measured densities. So fast a quench leaves more disorder than a real glass has, and the composition may really crystallise or unmix. VASP then calculated the cells in r²SCAN+rVV10 at one k-point, without spin. A learned potential proposes how the ions follow a strain or a field, and directions in which it slides are pinned. That can leave one cell's modulus a fifth too high. The moduli are Voigt's averages, an upper bound. Neighbours are counted within 0.4 Å of the sum of their covalent radii but not across four-membered rings, and their means are over the atoms. The mean bond length averages each kind of bond's median. The formation energy is from the elements' crystals and molecules, with no correction. The electrons' responses are plain r²SCAN's. The spectrum is of independent electrons on a finer mesh, with the empty bands raised by HSE06's shift. Tauc's line is fitted where α is 100,000 to 400,000 per cm. The index is at 1550 nm, from that spectrum alone. The index leaves out the defects' absorption, below the Tauc gap or under 0.25 eV in r²SCAN. A nearly gapless cell's index can be a fifth from the others'.", "check_against_measurements": {"summary": "Against measurements on chalcogenide films and glasses, this method's mean error, and its root-mean-square error in a change, were: density 3% low and 4% (32 cases, and 1 with no value); Young's modulus 14% low and 20% (32 cases); index 7% high and 11% (18 cases); dielectric constant κ 4% high and 24% (8 cases, and 2 with no value); Tauc gap 22% low and 29% (27 cases). Over amorphous materials of all sorts, they were 1% high and 2% for 50 bond lengths, and 1% high and 13% for 53 coordination numbers. Between like materials the Tauc gap did no better than predicting no change. There were too few cases to judge dielectric constant κ. No formation energy or thermal conductivity was compared.", "properties": {"density": {"bar": "met", "least_change_taken_as_resolved": "10%"}, "Young's modulus": {"bar": "missed, with an error in a change of 20%, against a bar of 13% and 44% for predicting no change", "least_change_taken_as_resolved": "22%"}, "refractive index": {"bar": "missed, with an error in a change of 11%, against a bar of 3.5% and 22% for predicting no change", "least_change_taken_as_resolved": "13%"}, "mean bond length": {"bar": "missed, with an error in a change of 2.7% among films, against a bar of 2% and 22% for predicting no change", "least_change_taken_as_resolved": "4%"}, "mean coordination number": {"bar": "missed, with an error in a change of 13% (15% among films), against a bar of 10% and 69% for predicting no change", "least_change_taken_as_resolved": "17%"}}, "failed": {"Tauc gap, between like materials": "an error in a change of 29%, against a bar of 9% and 24% for predicting no change"}}, "remarks": ["Tauc's line is fitted to the cells' mean r²SCAN spectrum of independent electrons, raised by that much, where α is 100,000 to 400,000 cm⁻¹."], "density_g_per_cm3": {"mean": 4.621, "standard_error": 0.019, "cells": 6}, "youngs_modulus_gpa": {"mean": 23.428, "standard_error": 1.027, "cells": 6}, "refractive_index": {"mean": 3.069, "standard_error": 0.018, "cells": 4}, "static_dielectric_constant": {"mean": 16.309, "standard_error": 0.638, "cells": 4}, "tauc_gap_ev": {"mean": 1.139, "standard_error": 0.023, "cells": 4}, "mean_coordination": {"mean": 2.87, "standard_error": 0.004, "cells": 6}, "mean_bond_length_angstrom": {"mean": 2.464, "standard_error": 0.005, "cells": 6}, "formation_energy_ev_per_atom": {"mean": -0.156, "standard_error": 0.001, "cells": 6}, "neighbours": {"Ge": {"Ge": {"number": 0.538, "median_distance_angstrom": 2.581}, "Se": {"number": 2.992, "median_distance_angstrom": 2.454}}, "Se": {"Ge": {"number": 2.351, "median_distance_angstrom": 2.454}}}, "spectrum": {"note": "Near and below the gap it includes the defect states that so fast a quench leaves.", "photon_energy_ev": [0.1, 0.6, 1.1, 1.6, 2.1, 2.6, 3.1, 3.6, 4.1], "epsilon_2": [0.0, 0.0, 0.116, 1.735, 4.296, 6.096, 7.882, 9.239, 10.337]}, "notes_on_the_results": {"remarks": ["HSE06's highest filled and lowest empty levels at Γ, which may be a defect's, lie 1.32, 1.05, 1.31, 1.29 eV apart in the cells. It puts the six levels on each side of the gap 0.43 eV further apart, on average, than r²SCAN does.", "The cells' own indices are 3.055, 3.100, 3.024, 3.098, and those cells' mean density is 4.648 g/cm³."]}, "run_times": ["melt and quench on a learned NEP in LAMMPS, and an anneal on PET-MAD-S 1.6, 6 runs (100 atoms): 723 to 1,231 s each on 4 vCPUs (AMD EPYC, Intel Xeon).", "r²SCAN+rVV10 relaxation in VASP, 6 runs (100 atoms): 414 to 1,139 s each on 16 vCPUs (AMD EPYC, Intel Xeon).", "r²SCAN response to a field in VASP, 4 runs (100 atoms): 1,394 to 2,604 s each on 16 vCPUs (AMD EPYC, Intel Xeon).", "r²SCAN+rVV10 force constants in VASP, 4 runs (100 atoms): 352 to 466 s each on 16 vCPUs (Intel Xeon).", "r²SCAN+rVV10 elastic constants in VASP, 6 runs (100 atoms): 584 to 890 s each on 16 vCPUs (AMD EPYC, Intel Xeon).", "HSE06 levels in VASP, 4 runs (100 atoms): 144 to 190 s each on 16 vCPUs (AMD EPYC, Intel Xeon).", "r²SCAN optical spectrum in VASP, 4 runs (100 atoms): 378 to 600 s each on 16 vCPUs (AMD EPYC, Intel Xeon)."]}